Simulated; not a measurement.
{"title": "Dissociative adsorption, on bare α-Al₂O₃(0001): Zr(NMe₂)₄ dissociates at its bond to NMe₂", "sort": "dissociative adsorption", "process": "Steps of this sort occur in chemical vapour and atomic layer deposition. These molecules and this surface are one of many combinations that were calculated for comparison, and need not be a working process.", "equation": "Zr(NMe₂)₄ → Zr(NMe₂)₃* + NMe₂*", "notation": "A star marks what is bound to the surface. NMe₂ is dimethylamido.", "surface": "bare α-Al₂O₃(0001)", "molecules": ["Zr(NMe₂)₄, tetrakis(dimethylamido)zirconium (TDMAZ)"], "series": [{"series": "on several surfaces: Zr(NMe₂)₄ dissociates at its bond to NMe₂", "what_changes": "the surface", "here": "bare α-Al₂O₃(0001)"}, {"series": "on bare α-Al₂O₃(0001): M(NMe₂)₄ dissociates at its bond to NMe₂", "what_changes": "the central atom M", "here": "Zr"}, {"series": "on bare α-Al₂O₃(0001): ZrL₄ dissociates at its bond to L", "what_changes": "the ligand L", "here": "NMe₂"}, {"series": "on bare α-Al₂O₃(0001): a precursor of Zr dissociates at its bond to NMe₂", "what_changes": "the rest of the precursor", "here": "Zr(NMe₂)₄"}], "method": {"slab": "The slab was cut from the bulk crystal, with 4 Al–O₃–Al layers, of which the lowest is held. Its back is bare and relaxed. The cell has r²SCAN+rVV10's own lattice constants. For this record DFT relaxed all but the 35 held atoms of the slab's 140 (Al₅₆O₈₄), in a periodic cell of 12.58 by 12.58 Å at 120° (1.37 nm²) that is 27.5 Å high. Any DFT that went into making the slab beforehand, as for its lattice constants, was done in our DFT code, another plane-wave PAW code.", "dft": "Plane-wave PAW DFT in VASP 6.6.1, with a cutoff of 500 eV, the Γ point alone, Gaussian smearing of 0.01 eV and a dipole correction. Each gas is one molecule in a box, at the same cutoff. The PAW datasets are VASP's Al, C_GW_new, H_GW, N_GW_new, O_GW_new and Zr_sv_GW, whose projectors are applied in real space on slabs. Structures were converged on r²SCAN+rVV10's own forces, to 0.03 eV/Å unless a doubt says otherwise, by our optimiser, in which a learned potential only chooses the next point. Each energy is then a single point from a fresh start, with its total moment held at a whole number. Where a closed shell on a slab had orbitals that polarise easily, or a narrow gap, a start with opposed moments was tried too, and a triplet if that won, if the gap was narrow or, in r²SCAN+rVV10, if one atom had filled and empty levels close together. A molecule with a small gap was tried at other total moments. Other methods began from r²SCAN+rVV10's moments, and on a slab kept an open shell's total. The lowest state is given, and that search can miss a lower one. The values in HSE06-D3(BJ), rev-vdW-DF2 and RPBE are such single points on r²SCAN+rVV10's structures, and not those methods' own minima or saddles. RPBE has no dispersion term, so can put a state that dispersion binds, as it does a large adsorbed molecule, far too high. Short launches in RPBE start each run, seed its spins, and print the charges of r²SCAN+rVV10's orbitals, which they then hold still. Their energies and forces, of which VASP can warn, aren't used.", "search": "Paths were searched with the potential PET-MAD (PET-MAD-S 1.6, learned from r²SCAN without spin), with D3(BJ) added. From 6 choices of reacting atoms it relaxed 224 poses with the bonds half made, tried to climb from 32 of them to saddles, and drove the bonds from 20 other starts, and found 17 paths, repeats included. The choices were of these sorts: with the molecule's Zr brought to an O atom bonded to three Al, and its N to an Al atom bonded to three O, across the bond between those; with the molecule's Zr brought to an O atom bonded to three Al, and its N to an Al atom bonded to three O. A second learned potential made 180 further searches for saddles and relaxed 200 poses of the adsorbed gas. 3 of the lowest paths were then tried in DFT. The record gives one that runs downhill from the gas if there is one, and otherwise the lowest, preferring those without side reactions. A lower path, or another reaction altogether, may exist. Any barrier between the gas and the path's start wasn't searched for in DFT."}, "known_errors": ["This sort of step missed our check against measurements. Against 2 measured activation energies of water's and methanol's sticking on Si(001), with zero-point terms added, r²SCAN+rVV10 was off by 0.45 eV on average (123% of their mean size), and too low in each. On the same structures the error was 0.27 eV (74%) in HSE06-D3(BJ), 0.33 eV (92%) in rev-vdW-DF2, 0.15 eV (40%) in RPBE. An apparent activation energy of sticking is only a rough measure of the saddle's energy from the gas. No precursor was checked. These checks, and any counts of repeated searches, are from calculations in our DFT code, another code. On our DFT code's structures for 81 cases, VASP's barriers and energies differed from that code's by a mean 0.016 eV in r²SCAN+rVV10 (1.4% of their mean size), by 0.009 eV or less in HSE06-D3(BJ) and RPBE (under 1%), and by 0.031 eV in rev-vdW-DF2 (3%). In the 38 quickest of 64 cases that were repeated whole, r²SCAN+rVV10's values differed by a median 0.013 eV (1%). But three of those searches ended with another path or site, and had values up to fourfold, or 1.5 eV, apart.", "In 97 random steps of this kind, searched with one potential, a second search with twice the tries found a path more than 0.1 eV lower, or one with no barrier, in 16, where barriers averaged 0.9 eV. Three slower ones hadn't ended, and neither search can find a mechanism that wasn't among its routes.", "In our DFT code, a finer k-mesh moved barriers and reaction energies by under 0.01 eV on average (under 1%), and by 0.17 eV at most.", "Energies are electronic ones, extrapolated to no smearing, with no zero-point, thermal or entropy terms and no spin–orbit coupling. They hold for this slab and coverage, and the slab's size wasn't varied for this case."], "reacting_bonds": {"site_and_mechanism": "with the molecule's Zr brought to an O atom bonded to three Al, and its N to an Al atom bonded to three O, across the bond between those", "bonds_to_form": ["Zr141–O125", "N143–Al138"], "bonds_to_break": ["Zr141–N143"], "bonds_free_to_break_or_stay": ["O125–Al138"]}, "outcome": "No saddle was found, and the barrier is unknown. The atoms were dragged into the product's bonding, and fell out of it when they were let go.", "values": [{"quantity": "barrier", "definition": "No saddle was found, in r²SCAN+rVV10. The other methods didn't test that.", "eV": null}, {"quantity": "adsorption energy", "definition": "The energy of the path's start less that of the reactants apart. It's negative where the gas binds, before it reacts. Only places near the reacting sites were searched.", "eV": {"r²SCAN+rVV10": -6.5, "HSE06-D3(BJ)": -6.66, "rev-vdW-DF2": -5.91, "RPBE": -2.85}, "agreement": "The slab's 3 methods with dispersion agree on the sign, and span 0.75 eV, or 12% of r²SCAN+rVV10's value. RPBE, without dispersion, has the same sign as r²SCAN+rVV10."}, {"quantity": "reaction energy to the lowest product found", "definition": "The same equation's energy, to the lowest product of a separate search over sites and conformers, which a learned potential proposed and DFT relaxed. No path to that product was calculated. This case's series take this value. Its route or site, before it relaxed: with the molecule's Zr brought to an O atom bonded to three Al, and its N to an Al atom bonded to three O. In it O125 is bonded to Al138, Al111, Al104 and Zr141; Al134 is bonded to O113, O121, O132 and N152; Zr141 is bonded to N170, O130, O125, N161, N143, O115 and C171; N152 is bonded to C151, C153 and Al134. The surface has also rebuilt (O83–Al139, O90–Al139 and O98–Al139 formed), which the value includes.", "eV": {"r²SCAN+rVV10": -6.18, "HSE06-D3(BJ)": -6.51, "rev-vdW-DF2": -5.72, "RPBE": -3.19}, "agreement": "The slab's 3 methods with dispersion agree on the sign, and span 0.79 eV, or 13% of r²SCAN+rVV10's value. RPBE, without dispersion, has the same sign as r²SCAN+rVV10."}], "notes": ["HSE06-D3(BJ)'s exact exchange is on VASP's coarser grid (PRECFOCK = Fast). "], "states": {"about": "All of these are r²SCAN+rVV10's, unless a key names another method. An atom's number is its place in the cell, and a bonded neighbour is any atom within about 1.3 times the sum of the covalent radii, which at a saddle can be a mere contact. Energies count from the surface before the step, with any arriving gas far away. A slab's gap and edges are those of the whole thin slab at its k-points, surface states and underside included, so they aren't the material's own. Where a molecule has no bound empty level, its LUMO is a state of its box. The dipole is the whole cell's, and is positive where its positive end is on top. Bader's charges are from VASP's smooth valence density, in basins that critic2 found, and in tests lay up to 0.23 e from those of our DFT code (about 6% of Si's, and 10% of H's). ", "in_order": [{"state": "the surface before the step", "is": "a minimum", "lengths_Å": {"O125–Al138": 1.69}, "bonded_neighbours_Å": {"O125": "Al138 1.69, Al111 1.80, Al104 1.89", "Al138": "O129 1.69, O117 1.69, O125 1.69, Al75 3.17"}, "bader_charges_e": {"O125": -1.64, "Al138": 2.45}, "gap_eV": {"r²SCAN+rVV10": 5.36, "HSE06-D3(BJ)": 6.16}, "band_edges_from_the_vacuum_eV": {"r²SCAN+rVV10": {"highest_filled": -6.7, "lowest_empty": -1.34}, "HSE06-D3(BJ)": {"highest_filled": -7.43, "lowest_empty": -1.27}}, "dipole_e_Å": -0.02}, {"state": "the arriving gas", "is": "a molecule of ZrC₈H₂₄N₄", "lengths_Å": {"Zr141–N143": 2.06}, "bonded_neighbours_Å": {"Zr141": "N161 2.06, N143 2.06, N170 2.06, N152 2.06", "N143": "C144 1.44, C142 1.45, Zr141 2.06"}, "bader_charges_e": {"Zr141": 2.34, "N143": -1.3}, "homo_lumo_gap_eV": {"r²SCAN+rVV10": 4.11, "HSE06-D3(BJ)": 4.74}}, {"state": "the path's start", "is": "a minimum", "energy_eV": -6.5, "lengths_Å": {"Zr141–O125": 2.38, "N143–Al138": 1.9, "Zr141–N143": 2.34, "O125–Al138": 1.78}, "bonded_neighbours_Å": {"O125": "Al138 1.78, Al111 1.85, Al104 1.97, Zr141 2.38", "Al138": "O129 1.71, O117 1.71, O125 1.78, N143 1.90", "Zr141": "N170 2.11, N152 2.33, N143 2.34, N161 2.35, O132 2.37, O125 2.38, O118 2.40", "N143": "C144 1.47, C142 1.48, Al138 1.90, Zr141 2.34"}, "bader_charges_e": {"O125": -1.62, "Al138": 2.46, "Zr141": 2.5, "N143": -1.42, "sum over the atoms from the gas": -0.08}, "gap_eV": {"r²SCAN+rVV10": 3.02, "HSE06-D3(BJ)": 4.02}, "dipole_e_Å": 0.53, "other_bonds_since_the_reactants": "O118–Zr141, O132–Zr141, Al134–N152 and Al139–N161 formed"}, {"state": "the path's end", "is": "no minimum, but the point to which the atoms were dragged", "energy_eV": -6.08, "lengths_Å": {"Zr141–O125": 2.27, "N143–Al138": 1.84, "Zr141–N143": 2.97, "O125–Al138": 1.83}, "other_bonds_since_the_reactants": "O118–Zr141, O132–Zr141, Al134–N152 and Al139–N161 formed"}]}, "structures": {"about": "Positions in Å of the reacting groups and the atoms that hold them, with the vacuum along +z. The slab is periodic in its plane, so two bonded atoms may be printed a cell apart. The minima and saddles are r²SCAN+rVV10's.", "the path's start": "Al104 10.78 2.08 11.36; Al111 8.11 1.57 11.74; O117 11.43 -1.10 12.55; O118 10.58 3.51 12.69; O125 9.64 1.18 12.69; O129 8.61 -1.56 12.59; O132 12.12 1.53 12.71; Al134 13.49 2.62 13.09; Al138 9.90 -0.54 13.09; Al139 8.97 4.15 13.08; Zr141 10.78 2.06 14.59; C142 8.76 -0.47 15.49; N143 10.10 -0.15 14.93; C144 11.12 -0.94 15.63; H145 8.49 -1.51 15.25; H146 8.74 -0.36 16.58; H147 7.99 0.17 15.04; H148 11.19 -0.65 16.68; H149 12.09 -0.80 15.15; H150 10.89 -2.01 15.57; C151 13.36 3.91 15.56; N152 13.02 2.62 14.92; C153 13.76 1.45 15.45; H154 14.40 3.90 15.90; H155 13.27 4.71 14.82; H156 12.72 4.15 16.41; H157 13.84 0.67 14.67; H158 13.31 1.00 16.33; H159 14.79 1.74 15.69; C160 7.81 3.62 15.49; N161 9.17 3.74 14.91; C162 9.88 4.86 15.57; H163 7.34 2.70 15.14; H164 7.18 4.45 15.14; H165 7.83 3.64 16.58; H166 10.84 5.04 15.06; H167 9.31 5.79 15.48; H168 10.07 4.64 16.62; C169 11.84 2.31 17.79; N170 10.90 2.12 16.70; C171 9.62 1.89 17.34; H172 12.85 2.49 17.46; H173 11.54 3.17 18.41; H174 11.85 1.43 18.45; H175 8.81 1.73 16.63; H176 9.65 1.01 18.01; H177 9.33 2.75 17.97"}, "run_times": ["search for the step's paths with the learned potential PET-MAD and D3(BJ) (177 atoms): 9,023 s on 16 vCPUs (AMD EPYC).", "first guesses at the step's saddles with the learned potential PET-MAD and D3(BJ) (177 atoms): 1,120 s on 16 vCPUs (AMD EPYC).", "searches for saddles and their ends with a learned potential, and not DFT, 3 runs (177 atoms): 63 to 568 s each on one shared H100.", "turning groups about their bonds, with no energies: 5 s on 4 vCPUs (AMD EPYC).", "relaxations with a learned potential, and not DFT, 2 runs (177 atoms): 66 to 92 s each on one shared H100.", "checks of the proposed structures with the learned potential PET-MAD and D3(BJ), 2 runs (177 atoms): 27 to 420 s each on 8 vCPUs (AMD EPYC, Intel Xeon).", "r²SCAN+rVV10 relaxation in VASP, with the learned potential PET-MAD choosing the steps, 6 runs (140 to 177 atoms): 383 to 2,045 s each on 32 vCPUs (AMD EPYC, Intel Xeon).", "r²SCAN+rVV10 single point in VASP, after a rough start in RPBE, 8 runs (140 to 177 atoms): 332 to 1,402 s each on 32 vCPUs (AMD EPYC).", "r²SCAN+rVV10 relaxation of a molecule in VASP, with the learned potential PET-MAD choosing the steps, 3 runs (37 atoms): 1,637 to 2,832 s each on 8 vCPUs (AMD EPYC, Intel Xeon).", "r²SCAN+rVV10 single point of a molecule in VASP, after a rough start in RPBE (37 atoms): 301 s on 8 vCPUs (Intel Xeon).", "r²SCAN+rVV10 search for saddles and their ends in VASP, with the learned potential PET-MAD choosing the steps (177 atoms): 28,968 s on 32 vCPUs (Intel Xeon).", "search for the lowest product with the learned potential PET-MAD and D3(BJ) (177 atoms): 999 s on 16 vCPUs (AMD EPYC).", "rev-vdW-DF2 single point in VASP, after a rough start in RPBE, 3 runs (140 to 177 atoms): 230 to 863 s each on 16 vCPUs (Intel Xeon).", "RPBE single point in VASP, after a rough start in RPBE, 3 runs (140 to 177 atoms): 179 to 613 s each on 16 vCPUs (Intel Xeon).", "HSE06-D3(BJ) single point in VASP, after a rough start in RPBE, 3 runs (140 to 177 atoms): 664 to 5,958 s each on 32 vCPUs (AMD EPYC, Intel Xeon).", "rev-vdW-DF2 single point of a molecule in VASP, after a rough start in RPBE (37 atoms): 6,648 s on 8 vCPUs (AMD EPYC).", "RPBE single point of a molecule in VASP, after a rough start in RPBE (37 atoms): 1,437 s on 8 vCPUs (AMD EPYC).", "HSE06-D3(BJ) single point of a molecule in VASP, after a rough start in RPBE (37 atoms): 253 s on 8 vCPUs (AMD EPYC).", "r²SCAN+rVV10 force constants by finite differences in VASP (37 atoms): 10,023 s on 8 vCPUs (AMD EPYC).", "r²SCAN+rVV10 force constants by finite differences in VASP, 2 runs (140 to 177 atoms): 5,533 to 11,031 s each on 32 vCPUs (AMD EPYC)."]}